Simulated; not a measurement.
{"formula": "Np2OCl8", "space_group": "Immm", "property": "effective masses", "method": {"name": "r²SCAN+rVV10 without spin–orbit coupling or phonons, as the bare bands' conductivity masses, averaged over each edge's carriers at 300 K", "program": "The DFT code and BoltzTraP2 26.3.1"}, "notes": ["A carrier's mass is the harmonic mean over directions.", "The distance to the next band is the least at one k-point, among the states within 0.1 eV of the edge.", "The masses are averaged over magnetic domains.", "The moments are held in their order, which a real crystal may have lost at 300 K. Another order, even of nearly the same energy, can halve or double a heavy mass.", "Values are capped at 50 mₑ. A heavier mass is only rough, and the interpolation's noise can make it far too light.", "In reality an actinide's 5f bands are much changed by spin–orbit coupling and by correlation, which are left out, so the figures for any edge that is made of them are only a rough guide.", "The remaining notes are on the crystal's structure and ground state.", "A partly filled 5f shell has several states in r²SCAN, and a calculation can end in one that is up to 0.1 eV per atom above the lowest, with another gap and another ranking of the magnetic orders.", "The ground state's moments on neptunium are the spins alone, without the orbital moments that spin–orbit coupling brings. The real moments on neptunium, and their order, may be quite different, or they may vanish.", "r²SCAN puts the filled 5f levels of neptunium too high and the empty ones too low, so the real gap may be much wider than r²SCAN's, as it was by 1.5 to 2 eV in our tests of three dioxides.", "With spin–orbit coupling a gap in r²SCAN+rVV10 is usually too narrow, so it needn't be nearer the real one than the gap without.", "r²SCAN+rVV10 can choose the wrong magnetic order, or give one to a crystal that really has none."], "caution": "Some of these results are doubtful; see the notes after them.", "values": {"electron_mass_mₑ": "over 50", "electron_masses_by_direction_mₑ": {"along a": "over 50", "along c": "over 50", "along b": "over 50"}, "electron_density_of_states_mass_mₑ": 20, "effective_density_of_conduction_states_at_300_K_per_cm3": 2.3e+21, "distance_to_the_next_conduction_band_of_its_spin_eV": 0.0, "hole_mass_mₑ": 6.1, "hole_masses_by_direction_mₑ": {"along a": 2.1, "along c": "over 50", "along b": "over 50"}, "hole_density_of_states_mass_mₑ": 6.6, "effective_density_of_valence_states_at_300_K_per_cm3": 4.3e+20, "distance_to_the_next_valence_band_of_its_spin_eV": 0.02}, "structure": {"cell": {"a": 5.364, "b": 9.928, "c": 13.045}, "sites": [["Np", "4i", 0, 0, 0.1553], ["O", "2a", 0, 0, 0], ["Cl", "4i", 0, 0, 0.3439], ["Cl", "4j", 0.5, 0, 0.1443], ["Cl", "8l", 0, 0.2481, 0.1488]], "relaxed_in": "r²SCAN+rVV10", "starting_structure": "a calculated one from the Alexandria database"}, "ground_state": {"method": "r²SCAN+rVV10", "program": "dft", "energy_above_hull_meV_per_atom": 74, "magnetic_order": "antiferromagnetic"}, "notes_on_the_results": {"notes": ["Electrons: 86 mₑ along a, 470 along c and 780 along b, with a harmonic mean of 200. Their density-of-states mass, with all bands and valleys, is 20.2 mₑ. At the edge's own wavevector, the next band of its spin lies 0.03 eV higher. Among the states within 0.1 eV of the edge, that vertical distance falls to zero.", "Holes: 2.10 mₑ along a, 120 along c and 200 along b, with a harmonic mean of 6.14. Their density-of-states mass, with all bands and valleys, is 6.60 mₑ. At the edge's own wavevector, the next band of its spin lies 0.05 eV lower. Among the states within 0.1 eV of the edge, that vertical distance falls to about 0.02 eV.", "HSE06 puts a band edge in another valley, so the masses may differ from these.", "The gap of these bands, 1.11 eV, is well under HSE06's, 2.81, so their edges may be other states than the real ones, or have other shapes.", "The magnetic cell is twice as large as the crystal's primitive cell. That folds the bands, so the next band can be the same one, brought from another wavevector.", "The remaining notes are on the crystal's structure and ground state.", "The crystal's relaxation moved far from the starting structure.", "In its magnetic order, a distortion strains the crystal by up to 0.3%, which is averaged out in the structure that is given."], "on_the_method": {"known_error": "We have no test on magnets or on bands as narrow as its electrons' and holes', whose masses depend strongly on the functional, and whose real carriers often hop as small polarons."}}, "run_times": {"this_property": ["r²SCAN+rVV10 single point with band energies, 4 runs (22 atoms, 80 k-points, spin-polarised): from 3.4 min (bands at 121 k-points) to 8.7 min (bands at 320 k-points) on 16 vCPUs (Intel Xeon), summing to 24 min.", "BoltzTraP2, band interpolation and Boltzmann transport (22 atoms, 28 bands, 123 irreducible k-points): 7 s on 4 vCPUs (AMD EPYC).", "Together these used 6.3 vCPU-hours."]}}